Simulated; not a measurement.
{"formula": "CsNaZn3O4", "space_group": "Cm", "property": "relaxed structure and formation energy", "method": {"name": "r²SCAN", "program": "dft", "known_error": "On oxides and halides in our tests, it missed measured formation enthalpies by 0.07 eV per atom and volumes by 1% on average. Its competing phases and elements may have used any of our builds. Put on one zero, their energies agreed within 0.13 meV per atom in nine of ten, but about one magnetic run in fifty ended in another state."}, "notes": ["A learned potential took the relaxation's first steps, and DFT finished it. No distortion of lower symmetry was looked for, except any that an order of spins or orbitals brings, so the crystal may be unstable against one.", "The hull is built from a list of measured and predicted phases of these elements, in the same method. Most of those were relaxed by a learned potential and then loosely by DFT, which in a few left the potential's cell as it was.", "A label such as Zn1 counts that element's sites, in the structure's order.", "The formation energy is relative to bcc Cs, bcc Na, hcp Zn and O₂ molecules.", "Our list of phases has no other structure of this formula, so none was compared.", "The gap of an oxide of Zn, Cd, In or tetravalent Sn in r²SCAN is often half the real one."], "values": {"formation_energy_eV_per_atom": -1.542, "energy_above_hull_meV_per_atom": 20, "cohesive_energy_eV_per_atom": 3.49, "band_gap_eV": 2.02, "gap_is_direct": true, "least_direct_gap_eV": 2.02, "density_g_per_cm3": 5.41, "volume_Å3_per_atom": 14.18, "magnetic_order": "none", "dimensions_of_bonding": 3, "is_polar": true, "nearest_neighbours_Å": {"Zn–O": 1.92, "Na–O": 2.19, "Cs–O": 2.96}, "neighbours": {"Cs": "8 O at 2.96 to 3.22 Å [CsO₈ cube; 1 more O at 3.61 Å]", "Na": "4 O (2 at 2.19, 1 at 2.30 and 1 at 2.50 Å) [NaO₄, with angles of 83, 106, 116 and 126°; 1 more O at 3.10 Å]", "Zn1": "4 O (1 at 1.92, 2 at 1.96 and 1 at 2.31 Å) [ZnO₄, with angles of 88, 113, 125 and 127°]", "Zn2 and Zn3": "4 O at 1.92 to 2.07 Å [ZnO₄, with angles of 93 to 121°]", "O1 and O3": "3 Zn at 1.92 to 2.07 Å, 1 Na at 2.30 to 2.50 Å and 2 Cs at 3.10 to 3.22 Å", "O2": "4 Zn (3 at 2.02 and 1 at 2.31 Å) and 2 Cs at 3.15 Å", "O4": "2 Zn at 1.92 and 1.99 Å (169° apart), 2 Na at 2.19 Å and 2 Cs at 2.96 Å"}, "shortest_distances_of_other_pairs_Å": {"Zn–Zn": 2.94, "Na–Zn": 3.01, "Cs–Zn": 3.36, "Cs–Na": 3.42, "Cs–Cs": 3.51, "Na–Na": 3.51}, "lowest_mixture_of_other_formulas": [{"formula": "Cs2Zn3O4", "space_group": "Ibam", "share_of_atoms": 0.5, "formation_energy_eV_per_atom": -1.529, "structure_is_from": "OQMD"}, {"formula": "Na2Zn2O3", "space_group": "P4_32_12", "share_of_atoms": 0.389, "formation_energy_eV_per_atom": -1.585, "structure_is_from": "the Materials Project"}, {"formula": "ZnO", "space_group": "P6_3mc", "share_of_atoms": 0.111, "formation_energy_eV_per_atom": -1.636, "structure_is_from": "the Materials Project"}], "energy_above_that_mixture_meV_per_atom": 20}, "structure": {"cell": {"a": 11.921, "b": 3.505, "c": 8.35, "beta": 133}, "sites": [["Cs", "2a", 0, 0, 0], ["Na", "2a", 0.3869, 0, 0.5591], ["Zn", "2a", 0.1965, 0, 0.8356], ["Zn", "2a", 0.6383, 0, 0.4526], ["Zn", "2a", 0.8228, 0, 0.2083], ["O", "2a", 0.2053, 0, 0.6139], ["O", "2a", 0.4071, 0, 0.2081], ["O", "2a", 0.6434, 0, 0.872], ["O", "2a", 0.7517, 0, 0.3561]], "relaxed_in": "r²SCAN", "before_relaxation": {"source": "a calculated one, made by putting other elements into a structure from the Materials Project or the Crystallography Open Database and relaxing it with the learned potential PET-OMat", "space_group": "Cm", "cell": {"a": 12.152, "b": 3.542, "c": 8.507, "beta": 132.95}, "sites": [["Cs", "2a", 0, 0, 0], ["Na", "2a", 0.3849, 0, 0.555], ["Zn", "2a", 0.1938, 0, 0.8297], ["Zn", "2a", 0.6376, 0, 0.4503], ["Zn", "2a", 0.8207, 0, 0.2049], ["O", "2a", 0.2078, 0, 0.6151], ["O", "2a", 0.4078, 0, 0.2089], ["O", "2a", 0.6412, 0, 0.8693], ["O", "2a", 0.7497, 0, 0.3524]]}}, "notes_on_the_results": {"notes": ["Through its 4 O, Na shares edges with 2 Zn, and corners with 2 Na (Na–O–Na 106°) and 6 Zn. Through their 4 O, Zn1 and Zn3 each share edges with 2 Zn, and corners with 3 Na and 5 Zn (Zn–O–Zn 110 to 169°). Through its 4 O, Zn2 shares edges with 2 Na, and corners with 8 Zn (Zn–O–Zn 110 to 169°). That count leaves out Cs.", "No moments survive from a start with parallel spins.", "The band gap is direct, at Γ."]}, "run_times": {"relaxation_and_ground_state": ["The learned potential PET-MAD, first guess at the structure, which DFT may not use (9 atoms): 10 s on 4 vCPUs (Intel Xeon).", "r²SCAN single point, 2 runs (9 atoms): 19 s (81 k-points, spin-polarised) and 26 s (375 k-points) on 4 vCPUs (Intel Xeon).", "r²SCAN relaxation (9 atoms, 81 k-points, 5 steps): 16 s on 4 vCPUs (Intel Xeon).", "r²SCAN single point with band energies, 2 runs (9 atoms, 81 k-points): 10 s (bands at 5 k-points) and 15 s (bands at 147 k-points) on 4 vCPUs.", "Together these used 6.4 vCPU-minutes."]}}